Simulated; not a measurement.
{"formula": "Zr2Si", "space_group": "I4/mcm", "property": "optical response and colour of a metal", "method": {"name": "r²SCAN", "program": "dft", "known_error": "In our tests on 21 metals, its reflectance near 633 nm missed the measured one by 4 percentage points in the median, but by 19 to 28 in copper, TiN and AuAl₂, and in an earlier test by 38 in VN."}, "notes": ["The spectrum is that of independent particles, without local fields or spin–orbit coupling. The free electrons' damping isn't calculated, but taken as 0.1 eV. The transitions between bands are smeared by 0.1 eV, and their lifetimes, which would smooth peaks and dips, are left out.", "A reflectance is a flat surface's at normal incidence, and the colour is that of its mirror reflection in daylight. They and ε are means over polarisations. The film is free-standing and has that mean ε, and the sunlight is AM1.5G. The sphere is far smaller than the wavelength, and a value for a range is a mean over photon energy.", "The lowest plasmon is taken as the first energy at which ε₁ rises through zero with an ε₂ under 2, or under 5 if that zero is sharp. The strongest peak of energy loss can lie far higher. Over 8 eV ε₁ often grazes zero, so the plasmon can be many eV wide, and another zero could have counted. Its energy hasn't been tested against measurement."], "structure": {"cell": {"a": 6.628, "c": 5.298}, "sites": [["Zr", "8h", 0.1576, 0.6576, 0], ["Si", "4a", 0, 0, 0.25]], "relaxed_in": "r²SCAN", "starting_structure": "a measured one from the Crystallography Open Database"}, "values": {"unscreened_plasma_energy_of_free_electrons_eV": 3.56, "least_unscreened_plasma_energy_over_polarisations_eV": 2.78, "polarisation_of_plasmon_and_onset": "along c", "lowest_plasmon_eV": 17.6, "interband_onset_eV": null, "reflectance_percent": {"450 nm": 51, "550 nm": 49, "633 nm": 54, "650 nm": 53}, "permittivity_at_633_nm": {"ε1": 1.9, "ε2": 20}, "interband_ε2": {"0.5 eV": 39, "0.75 eV": 36, "1 eV": 36, "1.25 eV": 27, "1.5 eV": 22, "2 eV": 19, "3 eV": 15, "5 eV": 8.4}, "colour_CIELAB": {"L*": 76, "a*": 4, "b*": 0, "C*": 4}, "sunlight_absorbed_by_an_opaque_piece_percent": 44, "daylight_through_a_10_nm_film_percent": 25, "width_of_hyperbolic_range_eV": 0.0, "absorption_of_a_small_sphere_in_water_um2_per_um3": {"400 to 700 nm": 14, "700 to 1350 nm": 4.8}, "mean_interband_ε2_from_800_to_2500_nm": 32}, "ground_state": {"method": "r²SCAN", "program": "dft", "energy_above_hull_meV_per_atom": 0, "magnetic_order": "none"}, "notes_on_the_results": {"notes": ["The free electrons' plasma energy is 3.56 eV (2.8 across c and 4.8 along c). The plasmon is given for light polarised along c, where the crystal conducts best. That polarisation's ε₁ first rises through zero at 2.31 eV, but with an ε₂ of 12 that is too damped to count as a plasmon. The lowest zero that is sharp, or has little loss, is the plasmon at 17.60 eV.", "Up to 8 eV, the mean ε₂ of the transitions between bands has a local peak of 12 at 5.8 eV. For light polarised along c, the ε₂ of the transitions between bands is already over 1 at 0.3 eV, the lowest energy that is looked at, so no onset is given. A clear window, in which it stays under 1 just above the plasmon, is looked for only where the plasmon lies under 5 eV.", "At 633 nm, by axis, ε is 5.2 + 22i across c and −4.6 + 17i along c. Depending on the polarisation, it reflects 52% across c and 57% along c, a contrast of 5 points.", "Between 0.5 and 5 eV, a small sphere of it in water absorbs with its most prominent peak at 4.62 eV, where its cross-section for each volume is 46 μm² per μm³ and ε is 0.29 + 9.2i for the polarisation that absorbs most. The sphere's plasmon needs ε₁ near −3.5 and a small ε₂.", "From 0.42 eV to 2.31 eV, ε₁ is negative for one polarisation and positive for another, and that is the widest of several such stretches. But to count as hyperbolic it has to be larger in size than ε₂ in both, and no such range is 0.05 eV wide. Within that stretch it comes nearest at 0.64 eV, where ε is 16 + 37i across c and −47 + 46i along c."]}, "run_times": {"this_property": ["r²SCAN single point with independent-particle optics (6 atoms, 8×8×8 k-mesh, 55 empty bands): 6.0 min on 4 vCPUs (AMD EPYC)."]}}